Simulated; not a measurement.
{"step": "Ru(acac)3* + H* → Ru(acac)2* + Hacac*", "abbreviations": {"Hacac": "acetylacetone (enol), C5H8O2", "acac": "acetylacetonate, C5H7O2"}, "face": "Ru(10-11)", "about": "Part of a network of reactions for the thermal atomic layer deposition of Ru on itself. The slab was cut from the crystal at rev-vdW-DF2's lattice (a = 2.711, c = 4.276 Å), and is 6.5 Å thick, with its lowest 50% of atoms held. In rev-vdW-DF2 its surface energy is 10% above that of the lowest face that was tried, (0001). In rev-vdW-DF2's tests of this slab with Cl, CO and an adatom, a finer k-mesh than the energies' moved an energy of adsorption by up to 0.02 eV (1.0%), a wider cell (where the site was the same) by 0.008 eV (0.4%), and more held layers by 0.09 eV (4.8%), where the percentages are of those energies' mean size.", "method": "Plane-wave PAW DFT in our DFT code. rev-vdW-DF2 made the structures and vibrations, from starts that learned potentials proposed, and r²SCAN+rVV10, optB88-vdW and RPBE are single points on those structures. optB88-vdW is close kin to rev-vdW-DF2, so their agreement shows little, and RPBE has no dispersion, so it binds large fragments too weakly. A star marks what is adsorbed. Each fragment is alone in its cell on a clean face, where a film that grows is crowded and rough. Energies are electronic, with no zero-point energy unless they say so. The slab is Ru96, with its lowest 48 atoms held, in a cell of 1.59 nm² by 27.5 Å, with a dipole correction. Its k-mesh is 2×2 shifted for structures and 2×2 shifted for energies, which are extrapolated from a Gaussian smearing of 0.2 eV. Each energy had a search for lower electronic states. rev-vdW-DF2's also tested for a magnet, and the other methods have spin only where it found one. Wavenumbers are with the slab held still, so by the reduced mass the stretch of a bond to one of its atoms is too low, by up to about half where that atom is much the lighter. Reactants and products are each at their lowest found, and apart, from runs that aren't among those timed here. For a metal complex that any cycle doses, a whole silane, H2, O2, O3 and N2O, that is only among the forms in which it lands from the gas. Atoms count as bonded within 1.22 times the sum of their covalent radii plus 0.1 Å, and hollows of different stacking aren't told apart.", "search": "The learned potential PET-MAD began 32 scans, and refined the lowest. Another learned potential climbed from 32 copies of the lowest tops. A second search began from a low pose of Ru(acac)3* that DFT had relaxed. DFT tried 3 of the lowest paths, and a lower one may exist. Moves between sites and conformers are taken to be faster than the step. One calculator jumped between all these structures, which is the likely cause of any warning on its trajectory's energy.", "known_errors": ["Against 15 barriers of small molecules on Ru, Rh, Ir and NiAl, derived from measurements (three are those of functionals that match molecular beams, one of them RPBE), the mean absolute error was 0.41 eV (46% of the mean size) in rev-vdW-DF2, 0.50 (55%) in r²SCAN+rVV10, 0.35 (39%) in optB88-vdW and 0.16 (18%) in RPBE. On average rev-vdW-DF2 put the 7 from the gas 0.56 eV (77%) too low, the 5 splittings on the surface 0.29 eV (31%) too low and the 3 recombinations 0.28 eV (22%) too high. In rev-vdW-DF2, 29 differences between them of over 0.2 eV (0.87 on average) were 58% off, and 86% had the right sign. So rev-vdW-DF2 missed our pass mark (0.2 eV and 25%, with differences under 50% off and 85% right in sign). RPBE met it. Trends between faces are barely tested. No measured case had a halogen, a precursor or a large ligand, or was on Mo or a silicide.", "In all 26 whole reactions that were checked against tabulated enthalpies (of metal halides, carbonyls and RuO₄), all four methods put the way from the gaseous precursor to the film too far uphill, by a mean 1.6 to 1.9 eV a molecule (47% to 57% of the mean size). Their spread doesn't show this error, and how it's shared among the steps is unknown.", "A random 162 steps were searched again on PET-MAD alone, about three times as hard and from another seed. In rev-vdW-DF2 its top was over 0.1 eV lower (about 14% of a typical barrier) in 24, and that much higher in 11. Only 10 of the lower ones were converged saddles that lead to the products, and those were at most 0.5 eV lower.", "As a test of the program alone, VASP made r²SCAN+rVV10 single points on the same structures for 1099 steps of smaller fragments without spin. Its barriers differed from our DFT code's by a mean 0.004 eV (0.6% of their mean size), and by at most 0.03."], "outcome": "The top is a saddle that was converged on DFT's forces, with a negative curvature along its mode. DFT relaxations from its two sides gave the structures before and after it. Those could stop at 0.05 eV/Å, so either may be a shelf and no true minimum. It's the highest point of a path of several stages, not all of which DFT followed.", "top_above_the_reactants_eV": {"rev-vdW-DF2": 1.47, "r²SCAN+rVV10": 1.73, "optB88-vdW": 1.42, "RPBE": 1.39, "range": "0.34 eV, 23% of their mean size (0.31 eV without RPBE)"}, "reaction_energy_eV": {"rev-vdW-DF2": 0.02, "r²SCAN+rVV10": 0.21, "optB88-vdW": 0.17, "RPBE": 0.31, "range": "0.29 eV, 163% of their mean size (0.19 eV without RPBE)", "signs": "too near zero to tell"}, "rates": {"about": "By transition-state theory, at kT/h over the highest in free energy of the top and the two sides, with no tunnelling, diffusion or count of equivalent paths. Where two fragments meet, a constant is per site, and is to be multiplied by both coverages. The adsorbate's atoms vibrate harmonically on a rigid slab, with imaginary modes and those under 50 cm⁻¹ raised to that, which understates the entropy of what is loosely bound.", "°C": [200, 300, 400], "forward": {"rev-vdW-DF2_zero_point_change_to_the_top_eV": 0.01, "rev-vdW-DF2_prefactor_over_the_top_at_300_°C_per_s": "1.1e+13", "log10_rate_constant_per_s": {"rev-vdW-DF2": [-2.8, 0.0, 2.0], "r²SCAN+rVV10": [-5.6, -2.3, 0.0], "optB88-vdW": [-2.3, 0.4, 2.4], "RPBE": [-2.0, 0.7, 2.5], "range": [3.6, 3.0, 2.5], "range_without_RPBE": [3.3, 2.7, 2.4]}}, "backward": {"rev-vdW-DF2_zero_point_change_to_the_top_eV": -0.05, "rev-vdW-DF2_prefactor_over_the_top_at_300_°C_per_s": "1.6e+13", "log10_rate_constant_per_s": {"rev-vdW-DF2": [-1.8, 0.9, 2.8], "r²SCAN+rVV10": [-2.6, 0.2, 2.2], "optB88-vdW": [0.3, 2.6, 4.2], "RPBE": [2.1, 4.1, 5.5], "range": [4.7, 3.9, 3.3], "range_without_RPBE": [2.9, 2.4, 2.0]}}}, "in_rev-vdW-DF2": {"apart": {"Ru(acac)3*": "Ru to 4 Ru; C to 1 Ru (×7); O to 1 Ru (×5); H to 1 Ru (×2)", "H*": "H to 3 Ru", "Ru(acac)2*": "Ru to 4 Ru; C to 1 Ru (×5); O to 1 Ru (×3)", "Hacac*": "C to 1 Ru (×2); O to 1 Ru (×2); C to 2 Ru"}, "along_the_path": {"before": {"eV_against_the_top_on_the_structures_mesh": -0.95, "parting_Ru1–O43_Å": 2.06, "forming_O35–H44_Å": 2.48, "bonded": "Ru to 4 Ru; C to 1 Ru (×6); O to 1 Ru (×5); H to 2 Ru"}, "top": {"eV_against_the_top_on_the_structures_mesh": 0.0, "parting_Ru1–O43_Å": 2.03, "forming_O35–H44_Å": 1.39, "bonded": "Ru to 4 Ru; C to 1 Ru (×6); O to 1 Ru (×5); H to 2 Ru"}, "after": {"eV_against_the_top_on_the_structures_mesh": -0.91, "parting_Ru1–O43_Å": 2.06, "forming_O35–H44_Å": 1.01, "bonded": "Ru to 4 Ru; C to 1 Ru (×6); O to 1 Ru (×5)"}}, "at_the_top": {"bonds_to_the_slab_Å": {"Ru1–Ru(s)": [2.59, 2.67, 2.97, 3.01], "C6–Ru(s)": [2.2], "O7–Ru(s)": [2.06], "C8–Ru(s)": [2.31], "C10–Ru(s)": [2.18], "O15–Ru(s)": [2.07], "O29–Ru(s)": [2.14], "C34–Ru(s)": [2.29], "O35–Ru(s)": [2.19], "C36–Ru(s)": [2.19], "C38–Ru(s)": [2.22], "O43–Ru(s)": [2.12], "H44–Ru(s)": [1.85, 1.91]}, "own_bonds_Å": {"C2–C6": 1.51, "Ru1–O7": 2.06, "C6–O7": 1.4, "C6–C8": 1.44, "C8–C10": 1.46, "C10–C11": 1.52, "Ru1–O15": 2.04, "C10–O15": 1.41, "C16–C20": 1.51, "Ru1–O21": 2.06, "C20–O21": 1.28, "C20–C22": 1.41, "C22–C24": 1.4, "C24–C25": 1.49, "Ru1–O29": 2.05, "C24–O29": 1.3, "C30–C34": 1.51, "C34–O35": 1.37, "C34–C36": 1.43, "C36–C38": 1.48, "C38–C39": 1.52, "Ru1–O43": 2.03, "C38–O43": 1.41}, "bader_charge_e": -1.52, "bader_charges_e": {"Ru1": 1.15, "C2": 0.04, "C6": 0.4, "O7": -0.99, "C8": -0.13, "C10": 0.38, "C11": 0.02, "O15": -0.99, "C16": 0.02, "C20": 0.75, "O21": -1.07, "C22": -0.03, "C24": 0.68, "C25": 0.01, "O29": -1.09, "C30": 0.01, "C34": 0.46, "O35": -0.98, "C36": -0.12, "C38": 0.37, "C39": 0.01, "O43": -0.97}, "work_function_eV": {"clean": 5.2, "with_it": 3.7}, "d_band_centre_of_the_bonded_atoms_when_clean_eV": -1.38, "largest_move_of_a_slab_atom_Å": 0.14, "wavenumbers_cm-1": "1206i 27 51 66 86 88 98 107 109 141 147 154 161 163 169 175 185 199 203 213 217 228 234 250 253 261 265 272 274 277 289 296 307 320 355 360 390 417 424 433 435 443 447 474 502 517 522 549 568 574 600 628 633 665 671 747 774 775 797 812 832 843 851 921 922 935 942 975 981 989 991 993 1004 1008 1009 1011 1013 1038 1041 1122 1135 1172 1190 1192 1199 1239 1257 1258 1330 1333 1336 1339 1342 1346 1360 1361 1389 1397 1398 1405 1409 1410 1411 1416 1420 1421 1426 1432 1444 1486 1521 2650 2872 2875 2895 2902 2926 2929 2941 2953 2992 2994 2998 3006 3033 3042 3043 3047 3051 3072 3080 3111", "structure_Å": "Ru1 0.00 0.00 1.93; C2 -4.00 -0.95 3.07; H3 -3.61 -0.87 4.10; H4 -4.49 -0.01 2.81; H5 -4.73 -1.77 3.02; C6 -2.85 -1.18 2.11; O7 -2.06 -0.04 2.04; C8 -2.33 -2.52 1.99; H9 -2.97 -3.28 2.43; C10 -0.95 -2.98 1.85; C11 -0.52 -4.08 2.80; H12 -0.43 -3.67 3.83; H13 0.45 -4.50 2.51; H14 -1.26 -4.90 2.80; O15 0.09 -2.03 1.74; C16 0.08 0.07 6.25; H17 -0.88 -0.43 6.44; H18 0.21 0.87 6.99; H19 0.87 -0.69 6.40; C20 0.12 0.57 4.83; O21 0.03 -0.36 3.95; C22 0.25 1.95 4.60; H23 0.36 2.58 5.47; C24 0.22 2.62 3.37; C25 0.40 4.10 3.30; H26 1.32 4.33 2.73; H27 -0.43 4.56 2.72; H28 0.46 4.56 4.29; O29 0.03 2.02 2.23; C30 5.86 1.83 2.72; H31 6.59 1.03 2.92; H32 6.36 2.64 2.12; H33 5.59 2.33 3.67; C34 4.60 1.30 2.08; O35 3.70 2.33 1.92; C36 4.31 -0.10 2.16; H37 5.11 -0.70 2.61; C38 3.01 -0.78 2.05; C39 2.78 -1.81 3.14; H40 2.73 -1.30 4.12; H41 3.63 -2.52 3.15; H42 1.86 -2.38 3.00; O43 2.02 0.21 1.92; H44 2.69 1.99 1.02; Ru(s) 2.08 0.62 -0.17; Ru(s) 0.36 -1.51 -0.25; Ru(s) -1.74 0.23 0.02; Ru(s) 0.04 2.35 0.11; Ru(s) -3.44 -1.82 0.09; Ru(s) -1.38 -3.53 -0.22; Ru(s) 4.79 0.26 0.05; Ru(s) 3.84 2.75 -0.23; Ru(s) 3.03 -1.84 0.09"}}, "notes": ["Whatever has over nine atoms other than H is in a wider cell than the rest. Each energy is taken against its own cell's clean slab."], "run_times": ["a search for a fragment's poses with the learned potential PET-MAD (139 atoms): 4,085 s on 16 vCPUs (Intel Xeon).", "a search for a step's saddles with the learned potential PET-MAD, 2 runs (140 atoms): 3,053 to 3,569 s each on 16 vCPUs (AMD EPYC, Intel Xeon).", "rev-vdW-DF2 search for a saddle and its ends in our DFT code, with the learned potential PET-MAD choosing the steps, 2 runs (140 atoms): 2,316 to 7,604 s each on 16 vCPUs (Intel Xeon).", "rev-vdW-DF2 relaxation of a slab in our DFT code (96 atoms): 107 s on 16 vCPUs (Intel Xeon).", "rev-vdW-DF2 single point on a slab in our DFT code, with a search for lower electronic states, 3 runs (96 to 140 atoms): 41 to 693 s each on 16 vCPUs (AMD EPYC).", "r²SCAN+rVV10 single point on a slab in our DFT code, with a search for lower electronic states, 2 runs (96 to 140 atoms): 284 to 578 s each on 16 vCPUs (AMD EPYC).", "optB88-vdW single point on a slab in our DFT code, with a search for lower electronic states, 2 runs (96 to 140 atoms): 58 to 191 s each on 16 vCPUs (AMD EPYC, Intel Xeon).", "RPBE single point on a slab in our DFT code, with a search for lower electronic states, 2 runs (96 to 140 atoms): 48 to 81 s each on 16 vCPUs (AMD EPYC, Intel Xeon).", "searches for saddles and their ends with a learned potential, and not DFT (140 atoms): 42 s on one shared H100.", "rev-vdW-DF2 force constants of an adsorbate by finite differences in our DFT code, 8 runs (140 atoms): 1,166 to 4,812 s each on 16 vCPUs (AMD EPYC, Intel Xeon)."]}